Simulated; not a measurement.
{"formula": "YFe5B2", "space_group": "Immm", "property": "magnetic ground state among collinear orders", "method": {"name": "r²SCAN", "program": "dft", "known_error": "On metals of V to Ni other than oxides and halides in our tests, it told rightly whether a magnet has a net moment or is an antiferromagnet in 82 of 96, made strong magnets' net moments 14% too large on average, and gave moments to 13 of 22 that have no magnetic order. Its competing phases and elements may have used any of our builds. Put on one zero, their energies agreed within 0.13 meV per atom in nine of ten, but about one magnetic run in fifty ended in another state."}, "notes": ["The moments are spins alone, and a site's is that within a sphere whose radius is about 0.4 of its atom's shortest bond.", "A label such as Fe1 counts that element's sites, in the structure's order.", "Moments that are too large can reverse the polarisation's sign, as they do in iron.", "r²SCAN puts the magnetic metals Cr, Fe and Co too low in energy beside many of their compounds, so one that has been made can seem unstable, most of all where that element is among its competing phases.", "In our tests r²SCAN made most magnetic metals' net moments too large, a few by over half. A weak moment can be several times too large, and even a large one may not be real."], "caution": "Some of these results are doubtful; see the notes after them.", "structure": {"cell": {"a": 3.275, "b": 6.608, "c": 8.703}, "sites": [["Y", "2a", 0, 0, 0], ["Fe", "2d", 0.5, 0, 0.5], ["Fe", "8l", 0, 0.1843, 0.3385], ["B", "4j", 0.5, 0, 0.2504]], "relaxed_in": "r²SCAN", "starting_structure": "a calculated one from the Alexandria database"}, "values": {"magnetic_order": "ferromagnetic", "kind_of_order_is_decided_in_this_method": true, "net_moment_μB_per_formula_unit": 10.62, "magnetisation_T": 1.31, "site_moments_μB": {"Y": -0.19, "Fe1": 2.36, "Fe2": 2.34, "B": -0.22}, "spin_polarisation_at_fermi_level_percent": -6, "list_of_orders": [{"order": "parallel spins", "energy_meV_per_magnetic_atom": 0}, {"order": "spins opposed in none of the Fe2–Fe2 pairs at 2.41 Å, none at 2.44 Å and half of the Fe1–Fe2 pairs at 2.48 Å", "energy_meV_per_magnetic_atom": 140}, {"order": "spins opposed in 1/4 of the Fe2–Fe2 pairs at 2.41 Å, none at 2.44 Å and 1/4 of the Fe1–Fe2 pairs at 2.48 Å", "energy_meV_per_magnetic_atom": 178}, {"order": "spins opposed in all of the Fe2–Fe2 pairs at 2.41 Å, none at 2.44 Å and none of the Fe1–Fe2 pairs at 2.48 Å", "energy_meV_per_magnetic_atom": 185}]}, "ground_state": {"method": "r²SCAN", "program": "dft", "energy_above_hull_meV_per_atom": 27}, "notes_on_the_results": {"notes": ["By their coarse meshes of k-points, the list's energies can be several meV off.", "The polarisation is averaged over about 0.1 eV, and is negative since it favours the minority spin.", "This is the lowest state found from 19 collinear starts. The list's distances and energies, per Fe, are from rougher runs with fewer k-points, on the structure relaxed from parallel spins. With the two compared states relaxed and with the full k-points, the best other state lies 131 meV per Fe higher. The list leaves out further states, from +190 up."]}}